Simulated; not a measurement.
{"formula": "RbHgRhCl6", "space_group": "P312", "property": "electric field gradients and quadrupole couplings", "method": {"name": "r²SCAN+rVV10", "program": "dft", "known_error": "These runs use's own PAW data, which differ from the ground state's."}, "notes": ["The gradients are for atoms at rest. Vzz is the tensor's principal value of largest size. A coupling is the size of eQVzz/h, for the isotope's tabulated quadrupole moment Q (Stone, IAEA, INDC(NDS)-0833, 2021).", "Spin–orbit coupling is left out, which can move the gradients at and beside Hg. In our tests it moved some heavy elements' by next to nothing, and Bi's in Bi₂Se₃ by over half.", "We haven't compared a gradient at Hg with measurement, so the known error doesn't cover it.", "The remaining notes are on the crystal's structure and ground state.", "In our tests on compounds of Rh, Ir, Pd, Pt or Au with oxygen or a halogen, the gap in r²SCAN+rVV10 was typically 30 to 50% narrower than HSE06's, which may itself be too wide."], "caution": "Some of these results are doubtful; see the notes after them.", "structure": {"cell": {"a": 6.578, "c": 7.04}, "sites": [["Rb", "1a", 0, 0, 0], ["Hg", "1d", "1/3", "2/3", 0.5], ["Rh", "1f", "2/3", "1/3", 0.5], ["Cl", "6l", 0.3829, 0.0391, 0.6942]], "relaxed_in": "r²SCAN+rVV10", "starting_structure": "a calculated one from the Alexandria database"}, "values": {"sites": {"Rb": {"Vzz_1e21_V_per_m2": -3.23, "asymmetry": 0.0, "isotope": "87Rb", "quadrupole_coupling_size_MHz": 10.4, "highest_NQR_line_MHz": 5.22}, "Hg": {"Vzz_1e21_V_per_m2": 8.77, "asymmetry": 0.0, "Vzz_axis": "along c", "isotope": "201Hg", "quadrupole_coupling_size_MHz": 82.1, "highest_NQR_line_MHz": 41.0}, "Rh": {"Vzz_1e21_V_per_m2": 0.48, "asymmetry": 0.0}, "Cl": {"Vzz_1e21_V_per_m2": 16.6, "asymmetry": 0.86, "isotope": "35Cl", "quadrupole_coupling_size_MHz": 32.9, "highest_NQR_line_MHz": 18.3}}}, "ground_state": {"method": "r²SCAN+rVV10", "program": "dft", "energy_above_hull_meV_per_atom": 45, "magnetic_order": "none"}, "notes_on_the_results": {"notes": ["Where the asymmetry is near 1, Vzz's sign and axis say little."]}, "run_times": {"this_property": ["r²SCAN+rVV10 single point with electric field gradients (9 atoms, 192 k-points): 39 s on 4 vCPUs (Intel Xeon)."]}}